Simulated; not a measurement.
{"formula": "Sc2BiAs", "space_group": "P6_3/mmc", "property": "relaxed structure and formation energy", "method": {"name": "r²SCAN", "program": "dft", "known_error": "On compounds other than oxides and halides in our tests, it missed measured formation enthalpies by 0.06 eV per atom and volumes by 1.6% on average. Its competing phases and elements may have used any of our builds. Put on one zero, their energies agreed within 0.13 meV per atom in nine of ten, but about one magnetic run in fifty ended in another state."}, "notes": ["A learned potential took the relaxation's first steps, and DFT finished it. No distortion of lower symmetry was looked for, except any that an order of spins or orbitals brings, so the crystal may be unstable against one.", "The values with spin–orbit coupling rest on a further run, with no atom moved. All the others leave it out.", "The hull is built from a list of measured and predicted phases of these elements, in the same method. Most of those were relaxed by a learned potential and then loosely by DFT, which in a few left the potential's cell as it was.", "In our tests the cohesive energies of 22 transition metals missed by 0.4 eV per atom on average, and a compound carries its elements' errors in proportion.", "Without spin–orbit coupling, which lowers free atoms of Tl, Pb, Bi and Po, the cohesive energy is too high.", "The states at the Fermi level are averaged over about 0.1 eV.", "Our list of phases has no other structure of this formula, so none was compared."], "structure": {"cell": {"a": 4.032, "c": 13.493}, "sites": [["Sc", "4f", "1/3", "2/3", 0.6104], ["Bi", "2c", "1/3", "2/3", 0.25], ["As", "2a", 0, 0, 0]], "relaxed_in": "r²SCAN", "before_relaxation": {"source": "a calculated one, made by putting other elements into a structure from the Materials Project or the Crystallography Open Database and relaxing it with the learned potential PET-OMat", "space_group": "P6_3/mmc", "cell": {"a": 4.014, "c": 13.682}, "sites": [["Sc", "4f", "1/3", "2/3", 0.6089], ["Bi", "2c", "1/3", "2/3", 0.25], ["As", "2a", 0, 0, 0]]}}, "values": {"formation_energy_eV_per_atom": -1.205, "energy_above_hull_meV_per_atom": 17, "cohesive_energy_eV_per_atom": 4.51, "band_gap_eV": 0.0, "states_at_fermi_level_per_eV_per_atom": 0.23, "unenhanced_sommerfeld_coefficient_mJ_per_K2_per_mol_of_atoms": 0.54, "density_g_per_cm3": 6.53, "volume_Å3_per_atom": 23.75, "magnetic_order": "none", "formation_energy_with_spin_orbit_eV_per_atom": -1.197, "band_gap_with_spin_orbit_eV": 0.0, "states_at_fermi_level_with_spin_orbit_per_eV_per_atom": 0.26, "dimensions_of_bonding": 3, "is_polar": false, "nearest_neighbours_Å": {"Sc–As": 2.76, "Sc–Bi": 2.99}, "neighbours": {"Sc": "3 As at 2.76 Å and 3 Bi at 2.99 Å", "Bi": "6 Sc at 2.99 Å [trigonal prism]", "As": "6 Sc at 2.76 Å [AsSc₆ octahedron, angles 86 to 94°]"}, "shortest_distances_of_other_pairs_Å": {"Sc–Sc": 3.77}, "lowest_mixture_of_other_formulas": [{"formula": "ScAs", "space_group": "Fm-3m", "share_of_atoms": 0.5, "formation_energy_eV_per_atom": -1.593, "structure_is_from": "the Materials Project"}, {"formula": "ScBi", "space_group": "P6_3/mmc", "share_of_atoms": 0.5, "formation_energy_eV_per_atom": -0.85, "structure_is_from": "our own calculations"}], "energy_above_that_mixture_meV_per_atom": 17}, "notes_on_the_results": {"notes": ["Through its 3 As, Sc shares edges with 3 Sc, and corners with 9 Sc (Sc–As–Sc 94 to 180°). That count leaves out Bi.", "The formation energy is relative to hcp Sc (ferromagnetic in r²SCAN, unlike the real metal; the moments lower that metal by about 40 meV per Sc atom), rhombohedral Bi and black As (not its usual form).", "No lower state came from starting with parallel spins.", "Its electrons could fill whole bands, but these overlap the next by at least 1.29 eV."]}, "run_times": {"relaxation_and_ground_state": ["The learned potential PET-MAD, first guess at the structure, which DFT may not use (8 atoms): 10 s on 4 vCPUs (Intel Xeon).", "r²SCAN single point, 5 runs (8 atoms): from 7 s (243 k-points, light settings) to 13 s (576 k-points) on 4 vCPUs (AMD EPYC), summing to 55 s.", "r²SCAN relaxation (8 atoms, 300 k-points, 5 steps): 17 s on 4 vCPUs (AMD EPYC).", "r²SCAN single point with band energies (8 atoms, 300 k-points, bands at 108 k-points): 24 s on 4 vCPUs (AMD EPYC).", "r²SCAN single point with density of states (8 atoms, 147 k-points, 1,176-point k-mesh for the density of states): 14 s on 4 vCPUs (AMD EPYC).", "r²SCAN+SOC single point with density of states (8 atoms, 147 k-points, 1,176-point k-mesh for the density of states): 16 s on 16 vCPUs (AMD EPYC).", "Together these used 12 vCPU-minutes."]}}